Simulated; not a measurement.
{"formula": "BaPdTe", "space_group": "I4_1md", "property": "second-order optical susceptibility", "method": {"name": "r²SCAN perturbation theory to third order, for the electrons at low frequency with the ions held, on the structure from r²SCAN+rVV10", "program": "The DFT code, with our own scripts for the figures over directions", "known_error": "The error of these figures isn't known, since our tests against measurement counted no such run."}, "notes": ["The response has local fields but no excitons, and keeps r²SCAN's own gap, which is about 0.6 eV on its k-mesh, though a mesh can miss the band edges.", "The values leave out spin–orbit coupling.", "The remaining notes are on the crystal's structure and ground state.", "Without spin–orbit coupling, a narrow gap in r²SCAN+rVV10 of a compound of Sb, Te, Hg or Tl can be too wide as well as too narrow."], "caution": "Some of these results are doubtful; see the notes after them.", "structure": {"cell": {"a": 4.625, "c": 16.292}, "sites": [["Ba", "4a", 0, 0, 0], ["Pd", "4a", 0, 0, 0.4178], ["Te", "4a", 0, 0, 0.584]], "relaxed_in": "r²SCAN+rVV10", "starting_structure": "a calculated one from the Alexandria database"}, "values": {"powder_d_pm_per_V": null, "largest_d_with_pump_and_harmonic_polarised_alike_pm_per_V": null}, "ground_state": {"method": "r²SCAN+rVV10", "program": "dft", "energy_above_hull_meV_per_atom": 60, "magnetic_order": "none"}, "notes_on_the_results": {"notes": ["This run failed a check, so its figures are only in these notes, as calculated, and aren't given as values. In r²SCAN+rVV10 the least direct gap is only 0.60 eV, under our limit of 0.7 eV, below which a response of third order depends strongly on the gap, and may not be converged.", "d = χ⁽²⁾/2 in pm/V, with x, y and z along a, b and c: d₃₃ = +293, d₃₁ = +105, and symmetry gives the rest.", "Kurtz and Perry's root mean square over orientations, as for a powder, is 183 pm/V. With the pump and its harmonic polarised alike, d reaches 293 pm/V, along c.", "The electrons' refractive index at low frequency is 3.143 for light polarised across c and 3.507 along it. Miller's ratio, the powder's d over the cube of the mean susceptibility of 9.69, is 0.202 pm/V. The run bounds its own numerical error at 0.25 pm/V in an entry of d.", "The remaining notes are on the crystal's structure and ground state.", "Another structure of this formula, one from Alexandria in space group P6_3/mmc, lies 11 meV per atom below the crystal."]}, "run_times": {"this_property": ["r²SCAN DFPT Raman tensors and χ⁽²⁾ with their ground state (6 atoms, 5×5×5 k-mesh, 9×9×9 k-mesh for the density and further k-points of its own for the field's response): 14 min on 16 vCPUs (Intel Xeon)."]}}